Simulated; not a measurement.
{"formula": "Ag6IrCl12", "space_group": "R-3", "property": "orbital make-up of the electronic states", "method": {"name": "r²SCAN+rVV10, with Löwdin's projections of the states", "program": "our DFT code", "known_error": "In our tests on 61 crystals, our DFT code and VASP agreed within 0.05 eV on a centre and 1 point on a share nine times in ten, but another choice of orbitals often changes a share by 10 to 60% of itself, and typically moves a centre by 0.1 eV, or by 0.3 for an early metal's d and 0.7 for a metal's p."}, "notes": ["Our DFT code projects the states on free atoms' orbitals, made orthogonal by Löwdin's method, and our own script averages over energy, so counts and shares are approximate.", "A shell's centre is the mean energy of the middle 80% of its filled states, over all its element's atoms, and its marks are the means around their 10% and 90% points. Its count includes its share of the bonds, so a formally empty shell has one too.", "Energies are from the Fermi level, and states are counted down to −12 eV, or −17 for Cl 3p. A shell may have gaps between its marks, so its centre is a mean and needn't be a level. Weight in a distant band can pull a mark far out, and the centre too.", "Densities of states are of both spins, and are converged to about 5%, except beside narrow peaks and in dips. Those at the Fermi level are averaged over about 0.1 eV, so beside a steep edge they take in its tail.", "The rest of the states lies in shells that aren't named, such as most elements' outer s, or in no orbital, as between the atoms. Most metals' empty p shells aren't projected on, so their neighbours' counts and shares take in part of that weight.", "These states are calculated without spin–orbit coupling, which would split Ir 5d."], "caution": "The crystal's structure or ground state is in some doubt; see the notes after the results.", "structure": {"cell": {"a": 11.165, "c": 11.838}, "sites": [["Ag", "18f", 0.0311, 0.2654, 0.6445], ["Ir", "3a", 0, 0, 0], ["Cl", "18f", 0.0143, 0.2, 0.382], ["Cl", "18f", 0.034, 0.1852, 0.8882]], "relaxed_in": "r²SCAN+rVV10", "starting_structure": "a calculated one from the Alexandria database"}, "values": {"filled_shells": {"Ag 4d": {"electrons_per_atom": 9.7, "centre_eV": -2.72, "lower_mark_eV": -4.4, "upper_mark_eV": -1.2}, "Ir 5d": {"electrons_per_atom": 7.2, "centre_eV": -3.0, "lower_mark_eV": -5.7, "upper_mark_eV": -0.3}, "Cl 3p": {"electrons_per_atom": 5.4, "centre_eV": -3.16, "lower_mark_eV": -5.3, "upper_mark_eV": -0.9}}, "states_at_the_fermi_level_per_eV_per_atom": 0.49, "mean_states_per_eV_per_atom_in_ranges_from_the_fermi_level": {"−1.5 to 0 eV": 0.83, "−0.3 to 0 eV": 0.57, "0 to 0.3 eV": 0.52, "0 to 1.5 eV": 0.1}, "shares_at_the_fermi_level_percent": {"Cl 3p": 54, "Ag 4d": 32, "Ir 5d": 13, "the rest": 2}, "states_at_the_fermi_level_per_eV_per_atom_of_its_element": {"Ag 4d": 0.49, "Ir 5d": 1.22, "Cl 3p": 0.41}}, "ground_state": {"method": "r²SCAN+rVV10", "program": "our DFT code", "energy_above_hull_meV_per_atom": 5, "magnetic_order": "none"}, "notes_on_the_results": {"notes": ["Within 1.5 eV of the Fermi level the density of states, per eV and atom and averaged over about 0.1 eV, is highest (1.61) at the lower end of that range. Within 1.5 eV of the Fermi level it is lowest (0.000) at +1.35 eV.", "The remaining notes are on the crystal's structure and ground state.", "The crystal's relaxation moved far from the starting structure.", "In our runs, under 1% of the halogen-rich crystals that began from a measured structure were metals without moments. So the real crystal may distort, split its valences or take moments, and have a gap, though HSE06 seldom opened one in such a metal's own structure."]}, "run_times": {"this_property": ["Our DFT code, r²SCAN+rVV10 single point with density of states (19 atoms, 5×5×5 k-mesh, 9×9×9 k-mesh for the density of states): 67 s on 16 vCPUs (Intel Xeon)."]}}